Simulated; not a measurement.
{"material": "amorphous Al₀.₉Ga₀.₁O₁.₅ on GaN", "family": "amorphous insulators on GaN and silicon carbide", "design": {"channel": "GaN", "host": "Al", "guest": "Ga", "share": 0.1, "nitrogen": 0}, "what": "one cell of amorphous Al₀.₉Ga₀.₁O₁.₅", "formula": "Al45Ga5O75", "method": "Quenched from the melt with the learned potential PET-MAD, which also gave the vibrations, and relaxed with its cell in r²SCAN (our DFT code). The gap with vibrations is from one snapshot, so its difference from the gap at rest is noisy. A gap is at Γ. It passes over one filled level for every 20 anions, and up to as many empty ones that are spread over fewer than ten atoms. Our DFT code is version 0.2.0, and VASP is version 6.6.1, in our patched build r10. PET-MAD gives forces in two ways, as the gradient of its energy and by a quicker direct prediction, which needn't agree with it. This cell was quenched with the gradient, and the glasses in the method's own check against measurements with the direct forces. The optical permittivity is from r²SCAN in VASP.", "check_against_measurements": {"summary": "Barriers for holes were compared with 18 photoemission values from three groups, mostly of simple oxides on GaN. A change of insulator within one group's values was 0.63 eV off, against 1.03 eV for predicting no change, but among the metal oxides alone it was hardly better than predicting no change. Barriers for electrons failed the same check (1.6 eV off, no better than no change), and oxynitrides, the interface's own dipole and the other properties are unchecked.", "properties": {"barrier for holes": {"bar": "missed, with an error in a change of 0.63 eV, where 0.5 was allowed and predicting no change gives 1.03", "least_change_taken_as_resolved": "0.65 eV"}}, "failed": {"barrier for electrons": "an error in a change of 1.63 eV, against a bar of 0.50 and 1.60 for predicting no change"}}, "known_limit": "Against 12 measured cases on GaN and SiC, ten of this method's conduction edges were within about 0.8 eV, as often high as low. MgO's was about 3 eV too low, and that of an oxide of Al and Ti 1.5 eV too high. So a change in the barrier for electrons between insulators was no better than predicting none.", "caveats": ["By our own rule, a cell is partly crystallised if its cations' strongest Bragg peak is over half a perfect crystal's. Glassy ones have 0.15 to 0.4 of it, and some lie between.", "The hybrid's gaps of these glasses can miss those of real films by about 2 eV either way. Silica's is 9.9 eV against a measured 8.9 (Afanas'ev and Stesmans, 2000), and MgO's barriers on GaN are 2.3 eV for holes and 0.1 for electrons, against a measured 1.2 and 2.8 (Supardan and colleagues, 2019)."], "quench_ps": 13.8, "partly_crystallised": false, "density_g_cm3": 3.043, "optical_permittivity_zz": 2.672, "gap_ev": {"r2scan": 3.772, "hse06": 4.878, "dielectric_dependent_pbe0": 6.87, "dielectric_dependent_pbe0_with_vibrations": 6.43}, "cations": {"Al": {"anions_around": 4.356, "median_bond_angstrom": 1.798}, "Ga": {"anions_around": 4.0, "median_bond_angstrom": 1.86}}, "largest_force_left_ev_angstrom": 0.023, "structure_from_learned_potential": {"lattice_angstrom": [[11.439, 0.0, 0.0], [0.0, 11.439, 0.0], [0.0, 0.0, 11.439]], "sites_fractional": [["Ga", 0.093, 0.3178, 0.0651], ["O", 0.313, 0.387, 0.319], ["O", 0.1855, 0.3555, 0.9329], ["O", 0.1515, 0.1775, 0.1102], ["O", 0.2213, 0.7816, 0.4012], ["O", 0.3377, 0.9866, 0.5257], ["O", 0.7918, 0.8401, 0.6138], ["Al", 0.2699, 0.7302, 0.7396], ["O", 0.4096, 0.4442, 0.8901], ["O", 0.7109, 0.4303, 0.5795], ["O", 0.3085, 0.1172, 0.2815], ["O", 0.2734, 0.5601, 0.0379], ["O", 0.0946, 0.4512, 0.6164], ["O", 0.5559, 0.6707, 0.2701], ["Al", 0.6423, 0.144, 0.4474], ["O", 0.6243, 0.7849, 0.7991], ["Al", 0.459, 0.2653, 0.0803], ["Al", 0.8382, 0.0718, 0.8882], ["Ga", 0.4925, 0.4858, 0.0246], ["Al", 0.9633, 0.5086, 0.5768], ["O", 0.0168, 0.5497, 0.9497], ["Al", 0.8491, 0.6919, 0.3077], ["Al", 0.2851, 0.2454, 0.3631], ["Al", 0.4341, 0.0544, 0.0007], ["Al", 0.7637, 0.4063, 0.4338], ["Ga", 0.2689, 0.719, 0.041], ["Al", 0.9265, 0.6126, 0.8468], ["O", 0.9339, 0.3483, 0.0619], ["O", 0.3472, 0.2334, 0.505], ["Al", 0.6459, 0.6479, 0.873], ["Al", 0.9707, 0.5032, 0.0888], ["Al", 0.8262, 0.1214, 0.3274], ["O", 0.8052, 0.9239, 0.94], ["O", 0.9111, 0.2293, 0.2483], ["Al", 0.362, 0.9384, 0.6672], ["Ga", 0.9889, 0.2737, 0.3881], ["Al", 0.4403, 0.106, 0.5356], ["O", 0.1724, 0.763, 0.1612], ["O", 0.3172, 0.2924, 0.741], ["O", 0.7093, 0.0468, 0.7846], ["Al", 0.2348, 0.9161, 0.8984], ["O", 0.8727, 0.6033, 0.1619], ["Al", 0.2009, 0.5523, 0.6247], ["O", 0.7931, 0.6467, 0.9237], ["Al", 0.8663, 0.1951, 0.0979], ["O", 0.8452, 0.826, 0.2031], ["Al", 0.0944, 0.0558, 0.0247], ["O", 0.729, 0.2565, 0.3888], ["O", 0.3028, 0.9831, 0.0121], ["O", 0.0005, 0.7423, 0.3232], ["Al", 0.8206, 0.7229, 0.0664], ["Al", 0.3416, 0.3519, 0.5991], ["O", 0.0715, 0.9818, 0.1674], ["Al", 0.2686, 0.4809, 0.186], ["Al", 0.0236, 0.8262, 0.1758], ["O", 0.7558, 0.1753, 0.9826], ["O", 0.5768, 0.9063, 0.5626], ["O", 0.1359, 0.005, 0.3831], ["O", 0.1132, 0.4503, 0.1617], ["Al", 0.0406, 0.029, 0.501], ["O", 0.9614, 0.78, 0.0299], ["O", 0.6777, 0.7965, 0.0719], ["Al", 0.7255, 0.9243, 0.1666], ["Al", 0.2654, 0.9294, 0.4069], ["O", 0.3134, 0.5984, 0.2848], ["O", 0.1057, 0.1109, 0.6091], ["O", 0.8863, 0.5352, 0.7127], ["O", 0.5073, 0.1003, 0.3896], ["Al", 0.3801, 0.5067, 0.3924], ["Al", 0.5856, 0.1164, 0.7298], ["O", 0.7875, 0.0662, 0.1859], ["O", 0.3959, 0.7591, 0.1271], ["O", 0.7358, 0.0243, 0.4175], ["O", 0.0227, 0.8783, 0.5436], ["O", 0.5582, 0.6209, 0.9959], ["Al", 0.9278, 0.7856, 0.6315], ["O", 0.5727, 0.246, 0.815], ["O", 0.2673, 0.7663, 0.8909], ["Al", 0.6802, 0.2892, 0.9212], ["O", 0.2557, 0.5714, 0.7703], ["Al", 0.4606, 0.3452, 0.7887], ["O", 0.5857, 0.3452, 0.0311], ["O", 0.9624, 0.7544, 0.7834], ["Al", 0.6637, 0.9185, 0.8714], ["O", 0.2284, 0.9263, 0.744], ["O", 0.0914, 0.9239, 0.9398], ["O", 0.3947, 0.3985, 0.124], ["Al", 0.9529, 0.8671, 0.8969], ["O", 0.9194, 0.3991, 0.4649], ["Al", 0.7548, 0.457, 0.7274], ["O", 0.5841, 0.1685, 0.5838], ["O", 0.163, 0.1195, 0.8739], ["Al", 0.1512, 0.0941, 0.2517], ["O", 0.5273, 0.5031, 0.4365], ["O", 0.6292, 0.545, 0.7562], ["Al", 0.4566, 0.0256, 0.2606], ["O", 0.4784, 0.404, 0.6493], ["O", 0.1333, 0.2334, 0.3438], ["O", 0.5749, 0.9233, 0.2124], ["O", 0.9543, 0.1142, 0.9958], ["O", 0.3628, 0.9024, 0.294], ["O", 0.4071, 0.7916, 0.6895], ["O", 0.9362, 0.1251, 0.4404], ["O", 0.3057, 0.4874, 0.5313], ["Al", 0.6288, 0.6397, 0.398], ["Al", 0.0807, 0.7523, 0.4614], ["O", 0.5383, 0.9811, 0.9257], ["Al", 0.3003, 0.7572, 0.2612], ["Al", 0.2591, 0.2345, 0.8723], ["O", 0.7763, 0.3681, 0.842], ["Al", 0.7142, 0.8859, 0.4918], ["O", 0.4826, 0.1237, 0.1345], ["O", 0.9459, 0.9993, 0.7909], ["O", 0.9712, 0.6592, 0.5367], ["Al", 0.5642, 0.7838, 0.6517], ["O", 0.7346, 0.7651, 0.3941], ["O", 0.1839, 0.7034, 0.6115], ["Ga", 0.0911, 0.0486, 0.7477], ["Al", 0.574, 0.5117, 0.5933], ["Al", 0.2579, 0.49, 0.9018], ["O", 0.7601, 0.5496, 0.3721], ["O", 0.5891, 0.6634, 0.559], ["Al", 0.5464, 0.769, 0.1573], ["O", 0.3871, 0.2029, 0.9541], ["O", 0.441, 0.0637, 0.7014]]}, "structure_after_r2scan": {"lattice_angstrom": [[11.845, -0.095, -0.004], [-0.095, 11.25, -0.109], [-0.004, -0.109, 11.315]], "sites_fractional": [["Ga", 0.1083, 0.3188, 0.0611], ["O", 0.3105, 0.3868, 0.3175], ["O", 0.2029, 0.3552, 0.9342], ["O", 0.1532, 0.1767, 0.1116], ["O", 0.1985, 0.7827, 0.3926], ["O", 0.3373, 0.983, 0.5257], ["O", 0.7981, 0.8395, 0.6151], ["Al", 0.2843, 0.7144, 0.7403], ["O", 0.4339, 0.4515, 0.897], ["O", 0.708, 0.433, 0.5744], ["O", 0.3064, 0.1196, 0.2833], ["O", 0.2836, 0.5577, 0.0374], ["O", 0.0891, 0.4546, 0.6064], ["O", 0.5592, 0.6598, 0.2537], ["Al", 0.6398, 0.1396, 0.4589], ["O", 0.6199, 0.7866, 0.8018], ["Al", 0.4662, 0.2627, 0.0876], ["Al", 0.8382, 0.067, 0.8845], ["Ga", 0.5111, 0.4884, 0.0405], ["Al", 0.9632, 0.5126, 0.5694], ["O", 0.007, 0.5565, 0.9496], ["Al", 0.8257, 0.6876, 0.2986], ["Al", 0.28, 0.2472, 0.369], ["Al", 0.4381, 0.0511, 0.9926], ["Al", 0.7621, 0.4049, 0.4288], ["Ga", 0.2759, 0.7186, 0.0363], ["Al", 0.9234, 0.6099, 0.8404], ["O", 0.9541, 0.3421, 0.0583], ["O", 0.348, 0.2329, 0.5079], ["Al", 0.649, 0.6528, 0.8741], ["Al", 0.9846, 0.4982, 0.0887], ["Al", 0.8177, 0.1198, 0.3301], ["O", 0.8102, 0.9173, 0.9359], ["O", 0.8988, 0.2338, 0.2479], ["Al", 0.3525, 0.9427, 0.6712], ["Ga", 0.9869, 0.2759, 0.3817], ["Al", 0.4409, 0.1067, 0.5411], ["O", 0.1773, 0.7547, 0.1575], ["O", 0.329, 0.2966, 0.7495], ["O", 0.7147, 0.0475, 0.7902], ["Al", 0.2293, 0.9137, 0.8944], ["O", 0.8861, 0.5885, 0.164], ["Al", 0.2004, 0.5476, 0.6216], ["O", 0.7938, 0.6492, 0.922], ["Al", 0.8752, 0.1988, 0.095], ["O", 0.7709, 0.7782, 0.1776], ["Al", 0.0905, 0.0573, 0.0242], ["O", 0.7242, 0.252, 0.392], ["O", 0.3163, 0.9694, 0.0008], ["O", 0.9741, 0.7673, 0.3043], ["Al", 0.8403, 0.7006, 0.0645], ["Al", 0.3507, 0.3525, 0.6055], ["O", 0.082, 0.9811, 0.1679], ["Al", 0.2773, 0.4811, 0.1852], ["Al", 0.0448, 0.8263, 0.17], ["O", 0.7655, 0.1794, 0.9858], ["O", 0.5827, 0.9106, 0.5733], ["O", 0.1357, 0.0109, 0.3874], ["O", 0.1244, 0.4546, 0.1592], ["Al", 0.0377, 0.0389, 0.501], ["O", 0.9602, 0.7897, 0.0437], ["O", 0.6245, 0.8585, 0.0351], ["Al", 0.7024, 0.9216, 0.1629], ["Al", 0.2565, 0.9291, 0.4108], ["O", 0.3176, 0.6008, 0.2904], ["O", 0.098, 0.1237, 0.6126], ["O", 0.884, 0.5333, 0.7048], ["O", 0.5074, 0.0997, 0.3949], ["Al", 0.38, 0.5052, 0.3951], ["Al", 0.5782, 0.1004, 0.749], ["O", 0.7866, 0.0494, 0.1914], ["O", 0.3942, 0.7591, 0.1284], ["O", 0.7349, 0.0246, 0.428], ["O", 0.0191, 0.8857, 0.5409], ["O", 0.5727, 0.6305, 0.0086], ["Al", 0.9301, 0.7921, 0.6326], ["O", 0.5771, 0.2463, 0.8225], ["O", 0.2593, 0.7611, 0.8856], ["Al", 0.6845, 0.2891, 0.9259], ["O", 0.2717, 0.5548, 0.7661], ["Al", 0.4734, 0.3461, 0.7921], ["O", 0.5934, 0.3428, 0.0424], ["O", 0.9617, 0.7536, 0.7842], ["Al", 0.6598, 0.918, 0.8908], ["O", 0.2216, 0.9378, 0.7424], ["O", 0.0927, 0.9197, 0.9426], ["O", 0.4061, 0.4012, 0.1296], ["Al", 0.9527, 0.8697, 0.8996], ["O", 0.9138, 0.4033, 0.457], ["Al", 0.753, 0.4572, 0.724], ["O", 0.5819, 0.1624, 0.5967], ["O", 0.1634, 0.1211, 0.8806], ["Al", 0.1562, 0.0964, 0.2533], ["O", 0.5233, 0.5023, 0.4338], ["O", 0.6341, 0.5474, 0.7558], ["Al", 0.457, 0.0185, 0.2667], ["O", 0.484, 0.4052, 0.651], ["O", 0.1307, 0.2382, 0.345], ["O", 0.5679, 0.9122, 0.234], ["O", 0.9537, 0.1054, 0.9989], ["O", 0.3548, 0.9005, 0.3006], ["O", 0.4066, 0.7979, 0.6968], ["O", 0.935, 0.1261, 0.4345], ["O", 0.3074, 0.4822, 0.5338], ["Al", 0.6202, 0.6381, 0.3906], ["Al", 0.0568, 0.7666, 0.4388], ["O", 0.5357, 0.0112, 0.8867], ["Al", 0.2981, 0.756, 0.2615], ["Al", 0.2692, 0.2283, 0.8747], ["O", 0.7727, 0.3778, 0.847], ["Al", 0.7138, 0.8849, 0.5009], ["O", 0.4847, 0.1136, 0.1346], ["O", 0.9518, 0.9989, 0.7912], ["O", 0.973, 0.6652, 0.5274], ["Al", 0.5573, 0.7877, 0.6573], ["O", 0.7273, 0.7627, 0.3986], ["O", 0.1947, 0.7003, 0.6208], ["Ga", 0.0925, 0.0513, 0.7482], ["Al", 0.5757, 0.513, 0.5915], ["Al", 0.2863, 0.4824, 0.9011], ["O", 0.7497, 0.5466, 0.3617], ["O", 0.5806, 0.6667, 0.559], ["Al", 0.5428, 0.764, 0.1425], ["O", 0.39, 0.2024, 0.9608], ["O", 0.4295, 0.0717, 0.7018]]}, "run_times": ["r²SCAN and HSE06 on the channel's crystal in our DFT code (4 atoms): 11 s on 16 vCPUs (Intel Xeon).", "melt and quench of the insulator on the channel with PET-MAD, 10 runs (307 atoms): 750 to 2,864 s each on 16 vCPUs (AMD EPYC, Intel Xeon).", "r²SCAN relaxation of the stack in our DFT code, 10 runs (397 atoms): 287 to 621 s each on 16 vCPUs (AMD EPYC, Intel Xeon).", "melt, quench and vibrations of the glass with PET-MAD, on its energy's gradient, 6 runs (125 atoms): 6,760 to 6,919 s each on 4 vCPUs (AMD EPYC).", "r²SCAN relaxation of the glass in our DFT code, 6 runs (125 atoms): 109 to 301 s each on 16 vCPUs (AMD EPYC).", "levels of the glass in our DFT code, once with HSE06 and twice with dielectric-dependent PBE0, 6 runs (125 atoms): 171 to 451 s each on 16 vCPUs (AMD EPYC, Intel Xeon)."]}